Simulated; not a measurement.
{"formula": "LiMn2Fe2(PO4)4", "space_group": "Pm", "property": "electric field gradients and quadrupole couplings", "method": {"name": "r²SCAN+U (U = 1.7 eV on Mn and 2.5 eV on Fe)", "program": "dft", "known_error": "In our tests on 74 crystals, none a known magnet or with a U, 83 quadrupole couplings lay typically 10% from the measured ones, but small ones can be far off, and in four salts with nearly degenerate d orbitals Fe's Mössbauer splittings were mostly 1.6 to 3 times too large."}, "notes": ["The gradients are for atoms at rest. Vzz is the tensor's principal value of largest size. A coupling is the size of eQVzz/h, for the isotope's tabulated quadrupole moment Q (Stone, IAEA, INDC(NDS)-0833, 2021). A site's number counts its element's sites in the structure's order.", "The gradients are those of the magnetic state, whose order, uneven filling of the orbitals or slight distortion can give a site a gradient or an asymmetry that the structure's symmetry forbids. Where it makes a site's atoms differ, the largest is given. An NQR line leaves out the hyperfine field of that order, which would split it.", "The remaining notes are on the crystal's structure and ground state.", "In our tests on oxides, the gap in r²SCAN with a U missed measured ones by 0.5 eV on average, and was about as often too wide as too narrow.", "r²SCAN+U can choose the wrong magnetic order, or give one to a crystal that really has none."], "caution": "Some of these results are doubtful; see the notes after them.", "values": {"sites": {"Li": {"Vzz_1e21_V_per_m2": 0.166, "asymmetry": 0.32, "isotope": "7Li", "quadrupole_coupling_size_MHz": 0.161, "highest_NQR_line_MHz": 0.082}, "Mn1": {"Vzz_1e21_V_per_m2": -3.75, "asymmetry": 0.01, "Vzz_axis": "towards a neighbouring O", "isotope": "55Mn", "quadrupole_coupling_size_MHz": 29.9, "highest_NQR_line_MHz": 8.97}, "Mn2": {"Vzz_1e21_V_per_m2": 4.48, "asymmetry": 0.4, "Vzz_axis": "towards a neighbouring O", "isotope": "55Mn", "quadrupole_coupling_size_MHz": 35.7, "highest_NQR_line_MHz": 10.4}, "Fe1": {"Vzz_1e21_V_per_m2": -7.7, "asymmetry": 0.79}, "Fe2": {"Vzz_1e21_V_per_m2": -7.62, "asymmetry": 0.68}, "P1": {"Vzz_1e21_V_per_m2": -2.29, "asymmetry": 0.68}, "P2": {"Vzz_1e21_V_per_m2": -2.76, "asymmetry": 0.68}, "P3": {"Vzz_1e21_V_per_m2": 2.07, "asymmetry": 0.66}, "P4": {"Vzz_1e21_V_per_m2": -0.55, "asymmetry": 0.84}, "O1": {"Vzz_1e21_V_per_m2": 8.35, "asymmetry": 0.25, "isotope": "17O", "quadrupole_coupling_size_MHz": 5.17, "highest_NQR_line_MHz": 1.53}, "O2": {"Vzz_1e21_V_per_m2": 9.53, "asymmetry": 0.41, "isotope": "17O", "quadrupole_coupling_size_MHz": 5.9, "highest_NQR_line_MHz": 1.72}, "O3": {"Vzz_1e21_V_per_m2": 8.83, "asymmetry": 0.35, "isotope": "17O", "quadrupole_coupling_size_MHz": 5.47, "highest_NQR_line_MHz": 1.6}, "O4": {"Vzz_1e21_V_per_m2": 8.92, "asymmetry": 0.23, "isotope": "17O", "quadrupole_coupling_size_MHz": 5.52, "highest_NQR_line_MHz": 1.64}, "O5": {"Vzz_1e21_V_per_m2": 10.5, "asymmetry": 0.4, "isotope": "17O", "quadrupole_coupling_size_MHz": 6.52, "highest_NQR_line_MHz": 1.9}, "O6": {"Vzz_1e21_V_per_m2": 10.3, "asymmetry": 0.16, "isotope": "17O", "quadrupole_coupling_size_MHz": 6.38, "highest_NQR_line_MHz": 1.9}, "O7": {"Vzz_1e21_V_per_m2": 11.1, "asymmetry": 0.39, "isotope": "17O", "quadrupole_coupling_size_MHz": 6.87, "highest_NQR_line_MHz": 2.0}, "O8": {"Vzz_1e21_V_per_m2": 9.54, "asymmetry": 0.25, "isotope": "17O", "quadrupole_coupling_size_MHz": 5.9, "highest_NQR_line_MHz": 1.75}, "O9": {"Vzz_1e21_V_per_m2": -8.27, "asymmetry": 0.88, "isotope": "17O", "quadrupole_coupling_size_MHz": 5.12, "highest_NQR_line_MHz": 1.38}, "O10": {"Vzz_1e21_V_per_m2": 8.34, "asymmetry": 0.36, "isotope": "17O", "quadrupole_coupling_size_MHz": 5.16, "highest_NQR_line_MHz": 1.51}, "O11": {"Vzz_1e21_V_per_m2": -8.23, "asymmetry": 0.8, "isotope": "17O", "quadrupole_coupling_size_MHz": 5.09, "highest_NQR_line_MHz": 1.39}, "O12": {"Vzz_1e21_V_per_m2": 8.9, "asymmetry": 0.68, "isotope": "17O", "quadrupole_coupling_size_MHz": 5.51, "highest_NQR_line_MHz": 1.54}}}, "structure": {"cell": {"a": 4.878, "b": 5.857, "c": 9.966, "beta": 89.74}, "sites": [["Li", "1a", -0.007, 0, 0.0025], ["Mn", "1a", 0.3946, 0, 0.1823], ["Mn", "1b", 0.8379, 0.5, 0.2392], ["Fe", "1a", 0.9656, 0, 0.6678], ["Fe", "1b", 0.4624, 0.5, 0.7185], ["P", "1a", 0.5198, 0, 0.8459], ["P", "1a", 0.8447, 0, 0.3617], ["P", "1b", 0.015, 0.5, 0.5416], ["P", "1b", 0.3041, 0.5, 0.0453], ["O", "1a", 0.149, 0, 0.3472], ["O", "1a", 0.2075, 0, 0.831], ["O", "1a", 0.6036, 0, 0.9916], ["O", "1a", 0.7586, 0, 0.5096], ["O", "1b", 0.0775, 0.5, 0.3915], ["O", "1b", 0.2907, 0.5, 0.8916], ["O", "1b", 0.6079, 0.5, 0.0869], ["O", "1b", 0.7087, 0.5, 0.5658], ["O", "2c", 0.1612, 0.2973, 0.6162], ["O", "2c", 0.153, 0.2882, 0.1026], ["O", "2c", 0.6594, 0.2028, 0.7694], ["O", "2c", 0.7009, 0.2029, 0.2886]], "relaxed_in": "r²SCAN+U (U = 1.7 eV on Mn and 2.5 eV on Fe)", "starting_structure": "a calculated one from the Materials Project"}, "ground_state": {"method": "r²SCAN+U", "program": "dft", "energy_above_hull_meV_per_atom": 26, "magnetic_order": "antiferromagnetic", "kind_of_order_is_decided_in_this_method": false}, "notes_on_the_results": {"notes": ["By Löwdin's projections, Mn1's d orbitals hold 5.21 electrons, and dxy + dx²−y² − (dxz + dyz)/2 − dz² is −0.01, with z along the axis of Vzz; Mn2's d orbitals hold 4.96 electrons, and dxy + dx²−y² − (dxz + dyz)/2 − dz² is +0.37, with z along the axis of Vzz. These counts move charge from anions to cations, so they compare only between sites with like neighbours, and to about 0.03 electron. A positive imbalance makes Vzz more positive, but uneven p orbitals, which aren't counted, often outweigh it.", "Where the asymmetry is near 1, Vzz's sign and axis say little.", "The remaining notes are on the crystal's structure and ground state.", "The magnetic order is undecided, since the lowest states are too close to rank with confidence.", "The electrons with a U may settle in several states, and this is the lowest that a search found in this cell."]}, "run_times": {"this_property": ["r²SCAN+U single point with electric field gradients (50 atoms, 64 k-points, spin-polarised): 2.0 min on 16 vCPUs (Intel Xeon).", "r²SCAN+U single point (50 atoms, 64 k-points, spin-polarised): 2.5 min on 16 vCPUs (Intel Xeon).", "Together these used 71 vCPU-minutes."]}}